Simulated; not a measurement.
{"formula": "Ca3(SeO4)(TeO3)2", "space_group": "P2_1", "property": "infrared spectrum", "method": {"name": "r²SCAN, from the harmonic vibrations at Γ and the Born charges", "program": "dft", "known_error": "In our tests of r²SCAN on 200 measured infrared and Raman lines of 41 crystals, half of the frequencies were within 1.6% and nine in ten within 7%, soft ones worst, but no intensity was compared with a measurement."}, "notes": ["By symmetry, the optical modes are 47A + 46B, seen in both Raman and infrared spectra.", "Only a few kinds of bond are examined in naming a mode's motion, so it may also stretch others.", "The lines are at their harmonic, transverse frequencies. Stability away from Γ wasn't calculated. Intensities are areas, averaged over directions and for a mole of the formula as it's written. A relative one has the largest as 100. Brackets give the direction of the field that is absorbed. Only the main shares of the kinetic energy are given.", "The values leave out spin–orbit coupling.", "The remaining notes are on the crystal's structure and ground state.", "The gap in r²SCAN is typically 20 to 30% too narrow, by our tests."], "values": {"infrared_active_lines": 93, "strongest_line_cm-1": 713, "its_intensity_km_per_mol": 1238, "total_intensity_km_per_mol": 8801, "highest_polar_longitudinal_frequency_cm-1": 903, "lines": [{"frequency_cm-1": 59, "symmetry": "A (∥ b)", "relative_intensity": 1, "raman_active": true, "kinetic_energy": "O 48%, Te 21%, Ca 19%"}, {"frequency_cm-1": 60, "symmetry": "B (⊥ b)", "relative_intensity": 0, "raman_active": true, "kinetic_energy": "O 57%, Te 16%"}, {"frequency_cm-1": 64, "symmetry": "A (∥ b)", "relative_intensity": 0, "raman_active": true, "kinetic_energy": "Te 48%, O 29%", "motion": "shifts TeO₃ groups"}, {"frequency_cm-1": 70, "symmetry": "B (⊥ b)", "relative_intensity": 0, "raman_active": true, "kinetic_energy": "O 44%, Te 30%, Se 24%"}, {"frequency_cm-1": 72, "symmetry": "A (∥ b)", "relative_intensity": 0, "raman_active": true, "kinetic_energy": "Te 44%, O 31%, Ca 19%", "motion": "shifts TeO₃ groups"}, {"frequency_cm-1": 75, "symmetry": "B (⊥ b)", "relative_intensity": 1, "raman_active": true, "kinetic_energy": "Te 51%, O 27%, Ca 19%", "motion": "shifts TeO₃ groups"}, {"frequency_cm-1": 76, "symmetry": "A (∥ b)", "relative_intensity": 0, "raman_active": true, "kinetic_energy": "Te 42%, O 40%", "motion": "shifts TeO₃ groups"}, {"frequency_cm-1": 79, "symmetry": "B (⊥ b)", "relative_intensity": 0, "raman_active": true, "kinetic_energy": "Te 60%, O 26%", "motion": "shifts TeO₃ groups"}, {"frequency_cm-1": 82, "symmetry": "A (∥ b)", "relative_intensity": 0, "raman_active": true, "kinetic_energy": "O 40%, Se 27%, Te 19%"}, {"frequency_cm-1": 91, "symmetry": "B (⊥ b)", "relative_intensity": 1, "raman_active": true, "kinetic_energy": "O 57%, Te 25%"}, {"frequency_cm-1": 97, "symmetry": "A (∥ b)", "relative_intensity": 3, "raman_active": true, "kinetic_energy": "O 53%, Se 30%", "motion": "shifts SeO₄ groups"}, {"frequency_cm-1": 98, "symmetry": "B (⊥ b)", "relative_intensity": 1, "raman_active": true, "kinetic_energy": "O 55%, Ca 24%"}, {"frequency_cm-1": 105, "symmetry": "A (∥ b)", "relative_intensity": 0, "raman_active": true, "kinetic_energy": "O 60%, Te 30%"}, {"frequency_cm-1": 106, "symmetry": "B (⊥ b)", "relative_intensity": 2, "raman_active": true, "kinetic_energy": "O 35%, Te 33%, Se 20%"}, {"frequency_cm-1": 112, "symmetry": "B (⊥ b)", "relative_intensity": 2, "raman_active": true, "kinetic_energy": "O 47%, Te 24%, Se 23%"}, {"frequency_cm-1": 118, "symmetry": "A (∥ b)", "relative_intensity": 0, "raman_active": true, "kinetic_energy": "Te 56%, O 27%", "motion": "shifts TeO₃ groups"}, {"frequency_cm-1": 128, "symmetry": "B (⊥ b)", "relative_intensity": 5, "raman_active": true, "kinetic_energy": "Te 46%, O 35%"}, {"frequency_cm-1": 129, "symmetry": "A (∥ b)", "relative_intensity": 1, "raman_active": true, "kinetic_energy": "Te 54%, O 30%", "motion": "shifts TeO₃ groups"}, {"frequency_cm-1": 134, "symmetry": "A (∥ b)", "relative_intensity": 1, "raman_active": true, "kinetic_energy": "O 49%, Te 25%, Ca 17%"}, {"frequency_cm-1": 145, "symmetry": "A (∥ b)", "relative_intensity": 2, "raman_active": true, "kinetic_energy": "O 64%, Ca 20%"}, {"frequency_cm-1": 149, "symmetry": "B (⊥ b)", "relative_intensity": 4, "raman_active": true, "kinetic_energy": "O 69%, Ca 21%"}, {"frequency_cm-1": 149, "symmetry": "A (∥ b)", "relative_intensity": 3, "raman_active": true, "kinetic_energy": "O 54%, Ca 33%"}, {"frequency_cm-1": 153, "symmetry": "B (⊥ b)", "relative_intensity": 0, "raman_active": true, "kinetic_energy": "O 85%", "motion": "turns SeO₄ groups"}, {"frequency_cm-1": 154, "symmetry": "A (∥ b)", "relative_intensity": 0, "raman_active": true, "kinetic_energy": "O 69%, Ca 22%"}, {"frequency_cm-1": 155, "symmetry": "B (⊥ b)", "relative_intensity": 10, "raman_active": true, "kinetic_energy": "Ca 45%, O 42%"}, {"frequency_cm-1": 165, "symmetry": "A (∥ b)", "relative_intensity": 0, "raman_active": true, "kinetic_energy": "O 54%, Ca 32%", "motion": "turns TeO₃ groups"}, {"frequency_cm-1": 167, "symmetry": "B (⊥ b)", "relative_intensity": 0, "raman_active": true, "kinetic_energy": "O 71%"}, {"frequency_cm-1": 174, "symmetry": "B (⊥ b)", "relative_intensity": 1, "raman_active": true, "kinetic_energy": "O 64%, Ca 23%"}, {"frequency_cm-1": 175, "symmetry": "A (∥ b)", "relative_intensity": 0, "raman_active": true, "kinetic_energy": "O 52%, Ca 35%"}, {"frequency_cm-1": 179, "symmetry": "A (∥ b)", "relative_intensity": 13, "raman_active": true, "kinetic_energy": "O 70%, Ca 20%"}, {"frequency_cm-1": 183, "symmetry": "B (⊥ b)", "relative_intensity": 1, "raman_active": true, "kinetic_energy": "Ca 67%, O 27%"}, {"frequency_cm-1": 183, "symmetry": "A (∥ b)", "relative_intensity": 0, "raman_active": true, "kinetic_energy": "Ca 52%, O 41%"}, {"frequency_cm-1": 189, "symmetry": "A (∥ b)", "relative_intensity": 0, "raman_active": true, "kinetic_energy": "Ca 55%, O 32%"}, {"frequency_cm-1": 194, "symmetry": "B (⊥ b)", "relative_intensity": 13, "raman_active": true, "kinetic_energy": "Ca 70%, O 21%"}, {"frequency_cm-1": 199, "symmetry": "A (∥ b)", "relative_intensity": 9, "raman_active": true, "kinetic_energy": "Ca 60%, O 32%"}, {"frequency_cm-1": 204, "symmetry": "B (⊥ b)", "relative_intensity": 2, "raman_active": true, "kinetic_energy": "O 61%, Ca 30%", "motion": "turns TeO₃ groups"}, {"frequency_cm-1": 220, "symmetry": "B (⊥ b)", "relative_intensity": 7, "raman_active": true, "kinetic_energy": "O 57%, Ca 36%"}, {"frequency_cm-1": 221, "symmetry": "A (∥ b)", "relative_intensity": 0, "raman_active": true, "kinetic_energy": "Ca 71%, O 21%"}, {"frequency_cm-1": 225, "symmetry": "B (⊥ b)", "relative_intensity": 0, "raman_active": true, "kinetic_energy": "Ca 50%, O 41%"}, {"frequency_cm-1": 226, "symmetry": "A (∥ b)", "relative_intensity": 1, "raman_active": true, "kinetic_energy": "O 46%, Ca 43%"}, {"frequency_cm-1": 226, "symmetry": "A (∥ b)", "relative_intensity": 1, "raman_active": true, "kinetic_energy": "O 53%, Ca 41%"}, {"frequency_cm-1": 233, "symmetry": "B (⊥ b)", "relative_intensity": 0, "raman_active": true, "kinetic_energy": "Ca 77%, O 16%"}, {"frequency_cm-1": 242, "symmetry": "A (∥ b)", "relative_intensity": 2, "raman_active": true, "kinetic_energy": "Ca 62%, O 30%"}, {"frequency_cm-1": 244, "symmetry": "B (⊥ b)", "relative_intensity": 14, "raman_active": true, "kinetic_energy": "Ca 56%, O 33%"}, {"frequency_cm-1": 252, "symmetry": "B (⊥ b)", "relative_intensity": 13, "raman_active": true, "kinetic_energy": "Ca 59%, O 31%"}, {"frequency_cm-1": 256, "symmetry": "A (∥ b)", "relative_intensity": 13, "raman_active": true, "kinetic_energy": "Ca 76%, O 22%"}, {"frequency_cm-1": 266, "symmetry": "B (⊥ b)", "relative_intensity": 5, "raman_active": true, "kinetic_energy": "Ca 63%, O 33%"}, {"frequency_cm-1": 266, "symmetry": "A (∥ b)", "relative_intensity": 0, "raman_active": true, "kinetic_energy": "O 64%, Ca 30%"}, {"frequency_cm-1": 278, "symmetry": "B (⊥ b)", "relative_intensity": 0, "raman_active": true, "kinetic_energy": "O 55%, Ca 38%"}, {"frequency_cm-1": 309, "symmetry": "B (⊥ b)", "relative_intensity": 14, "raman_active": true, "kinetic_energy": "Ca 56%, O 38%"}, {"frequency_cm-1": 318, "symmetry": "A (∥ b)", "relative_intensity": 8, "raman_active": true, "kinetic_energy": "Ca 63%, O 31%"}, {"frequency_cm-1": 325, "symmetry": "A (∥ b)", "relative_intensity": 0, "raman_active": true, "kinetic_energy": "O 94%", "motion": "bends SeO₄ groups"}, {"frequency_cm-1": 326, "symmetry": "B (⊥ b)", "relative_intensity": 5, "raman_active": true, "kinetic_energy": "O 95%", "motion": "bends SeO₄ groups"}, {"frequency_cm-1": 341, "symmetry": "A (∥ b)", "relative_intensity": 2, "raman_active": true, "kinetic_energy": "O 94%", "motion": "bends SeO₄ groups"}, {"frequency_cm-1": 347, "symmetry": "B (⊥ b)", "relative_intensity": 11, "raman_active": true, "kinetic_energy": "O 84%", "motion": "bends SeO₄ groups"}, {"frequency_cm-1": 351, "symmetry": "A (∥ b)", "relative_intensity": 16, "raman_active": true, "kinetic_energy": "O 90%", "motion": "bends TeO₃ groups"}, {"frequency_cm-1": 352, "symmetry": "B (⊥ b)", "relative_intensity": 7, "raman_active": true, "kinetic_energy": "O 91%", "motion": "bends TeO₃ groups"}, {"frequency_cm-1": 355, "symmetry": "B (⊥ b)", "relative_intensity": 12, "raman_active": true, "kinetic_energy": "O 88%", "motion": "bends TeO₃ groups"}, {"frequency_cm-1": 360, "symmetry": "A (∥ b)", "relative_intensity": 0, "raman_active": true, "kinetic_energy": "O 90%", "motion": "bends TeO₃ groups"}, {"frequency_cm-1": 382, "symmetry": "B (⊥ b)", "relative_intensity": 37, "raman_active": true, "kinetic_energy": "O 88%", "motion": "bends TeO₃ groups"}, {"frequency_cm-1": 386, "symmetry": "A (∥ b)", "relative_intensity": 0, "raman_active": true, "kinetic_energy": "O 82%", "motion": "bends SeO₄ groups"}, {"frequency_cm-1": 388, "symmetry": "A (∥ b)", "relative_intensity": 0, "raman_active": true, "kinetic_energy": "O 86%", "motion": "bends TeO₃ groups"}, {"frequency_cm-1": 399, "symmetry": "B (⊥ b)", "relative_intensity": 5, "raman_active": true, "kinetic_energy": "O 79%, Se 17%", "motion": "bends SeO₄ groups"}, {"frequency_cm-1": 406, "symmetry": "B (⊥ b)", "relative_intensity": 1, "raman_active": true, "kinetic_energy": "O 77%, Se 15%", "motion": "bends SeO₄ groups"}, {"frequency_cm-1": 407, "symmetry": "A (∥ b)", "relative_intensity": 15, "raman_active": true, "kinetic_energy": "O 82%", "motion": "bends TeO₃ groups"}, {"frequency_cm-1": 409, "symmetry": "B (⊥ b)", "relative_intensity": 15, "raman_active": true, "kinetic_energy": "O 80%"}, {"frequency_cm-1": 413, "symmetry": "A (∥ b)", "relative_intensity": 10, "raman_active": true, "kinetic_energy": "O 78%, Se 19%", "motion": "bends SeO₄ groups"}, {"frequency_cm-1": 419, "symmetry": "B (⊥ b)", "relative_intensity": 3, "raman_active": true, "kinetic_energy": "O 80%", "motion": "bends SeO₄ groups"}, {"frequency_cm-1": 425, "symmetry": "A (∥ b)", "relative_intensity": 0, "raman_active": true, "kinetic_energy": "O 81%", "motion": "bends SeO₄ groups"}, {"frequency_cm-1": 437, "symmetry": "B (⊥ b)", "relative_intensity": 0, "raman_active": true, "kinetic_energy": "O 94%", "motion": "bends TeO₃ groups"}, {"frequency_cm-1": 438, "symmetry": "A (∥ b)", "relative_intensity": 2, "raman_active": true, "kinetic_energy": "O 87%", "motion": "bends TeO₃ groups"}, {"frequency_cm-1": 450, "symmetry": "A (∥ b)", "relative_intensity": 2, "raman_active": true, "kinetic_energy": "O 82%", "motion": "bends TeO₃ groups"}, {"frequency_cm-1": 454, "symmetry": "B (⊥ b)", "relative_intensity": 5, "raman_active": true, "kinetic_energy": "O 81%", "motion": "bends TeO₃ groups"}, {"frequency_cm-1": 662, "symmetry": "A (∥ b)", "relative_intensity": 29, "raman_active": true, "kinetic_energy": "O 90%", "motion": "stretches Te–O antisymmetrically"}, {"frequency_cm-1": 666, "symmetry": "B (⊥ b)", "relative_intensity": 8, "raman_active": true, "kinetic_energy": "O 90%", "motion": "stretches Te–O antisymmetrically"}, {"frequency_cm-1": 689, "symmetry": "A (∥ b)", "relative_intensity": 54, "raman_active": true, "kinetic_energy": "O 90%", "motion": "stretches Te–O antisymmetrically"}, {"frequency_cm-1": 689, "symmetry": "B (⊥ b)", "relative_intensity": 7, "raman_active": true, "kinetic_energy": "O 90%", "motion": "stretches Te–O antisymmetrically"}, {"frequency_cm-1": 713, "symmetry": "B (⊥ b)", "relative_intensity": 100, "raman_active": true, "kinetic_energy": "O 91%", "motion": "stretches Te–O antisymmetrically"}, {"frequency_cm-1": 726, "symmetry": "A (∥ b)", "relative_intensity": 6, "raman_active": true, "kinetic_energy": "O 91%", "motion": "stretches Te–O antisymmetrically"}, {"frequency_cm-1": 742, "symmetry": "A (∥ b)", "relative_intensity": 0, "raman_active": true, "kinetic_energy": "O 90%", "motion": "stretches Te–O antisymmetrically"}, {"frequency_cm-1": 762, "symmetry": "B (⊥ b)", "relative_intensity": 35, "raman_active": true, "kinetic_energy": "O 90%", "motion": "stretches Te–O antisymmetrically"}, {"frequency_cm-1": 786, "symmetry": "A (∥ b)", "relative_intensity": 7, "raman_active": true, "kinetic_energy": "O 92%", "motion": "stretches Te–O symmetrically"}, {"frequency_cm-1": 791, "symmetry": "B (⊥ b)", "relative_intensity": 0, "raman_active": true, "kinetic_energy": "O 93%", "motion": "stretches Te–O"}, {"frequency_cm-1": 794, "symmetry": "B (⊥ b)", "relative_intensity": 15, "raman_active": true, "kinetic_energy": "O 94%", "motion": "stretches Te–O symmetrically"}, {"frequency_cm-1": 804, "symmetry": "A (∥ b)", "relative_intensity": 0, "raman_active": true, "kinetic_energy": "O 93%", "motion": "stretches Te–O symmetrically"}, {"frequency_cm-1": 841, "symmetry": "B (⊥ b)", "relative_intensity": 11, "raman_active": true, "kinetic_energy": "O 84%, Se 16%", "motion": "stretches Se–O"}, {"frequency_cm-1": 843, "symmetry": "A (∥ b)", "relative_intensity": 29, "raman_active": true, "kinetic_energy": "O 88%", "motion": "stretches Se–O"}, {"frequency_cm-1": 856, "symmetry": "B (⊥ b)", "relative_intensity": 14, "raman_active": true, "kinetic_energy": "O 92%", "motion": "stretches Se–O"}, {"frequency_cm-1": 860, "symmetry": "A (∥ b)", "relative_intensity": 15, "raman_active": true, "kinetic_energy": "O 89%", "motion": "stretches Se–O"}, {"frequency_cm-1": 867, "symmetry": "B (⊥ b)", "relative_intensity": 13, "raman_active": true, "kinetic_energy": "O 83%, Se 16%", "motion": "stretches Se–O antisymmetrically"}, {"frequency_cm-1": 868, "symmetry": "A (∥ b)", "relative_intensity": 7, "raman_active": true, "kinetic_energy": "O 82%, Se 18%", "motion": "stretches Se–O antisymmetrically"}, {"frequency_cm-1": 872, "symmetry": "B (⊥ b)", "relative_intensity": 45, "raman_active": true, "kinetic_energy": "O 79%, Se 21%", "motion": "stretches Se–O antisymmetrically"}, {"frequency_cm-1": 881, "symmetry": "A (∥ b)", "relative_intensity": 0, "raman_active": true, "kinetic_energy": "O 79%, Se 20%", "motion": "stretches Se–O antisymmetrically"}]}, "structure": {"cell": {"a": 8.39, "b": 5.62, "c": 11.168, "beta": 108.38}, "sites": [["Ca", "2a", 0.0094, 0, 0.1328], ["Ca", "2a", 0.0405, 0.4331, 0.3934], ["Ca", "2a", 0.3239, 0.4759, 0.1996], ["Te", "2a", 0.2649, 0.9856, 0.952], ["Te", "2a", 0.2945, 0.9595, 0.4346], ["Se", "2a", 0.3498, 0.4757, 0.7196], ["O", "2a", 0.0863, 0.8832, 0.8157], ["O", "2a", 0.123, 0.063, 0.4944], ["O", "2a", 0.1607, 0.2282, 0.0181], ["O", "2a", 0.1787, 0.7299, 0.3176], ["O", "2a", 0.2134, 0.3708, 0.7843], ["O", "2a", 0.2139, 0.753, 0.0541], ["O", "2a", 0.252, 0.5935, 0.5806], ["O", "2a", 0.2411, 0.2015, 0.3126], ["O", "2a", 0.4662, 0.6826, 0.8113], ["O", "2a", 0.4688, 0.2561, 0.6997]], "relaxed_in": "r²SCAN", "starting_structure": "a calculated one from the Open Quantum Materials Database"}, "ground_state": {"method": "r²SCAN", "program": "dft", "energy_above_hull_meV_per_atom": 21, "magnetic_order": "none"}, "notes_on_the_results": {"notes": ["The Born charges, as means over directions and each element's atoms, are 2.57 for Ca, 3.00 for Te, 3.62 for Se and −1.73 for O. A line's dipole needn't follow from the mean Born charges, since their principal values run from 2.25 to 3.35 for Ca, from 2.08 to 3.67 for Te and from −2.93 to −0.97 for O."]}, "run_times": {"this_property": ["r²SCAN DFPT Γ-point phonons, permittivity and Born charges with their ground state (32 atoms, 24 k-points, further k-points of its own for the field's response): 2.0 min on 16 vCPUs (AMD EPYC)."]}}